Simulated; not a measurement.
{"formula": "BaLaGaO4", "space_group": "P2_12_12_1", "property": "dielectric response", "method": {"name": "r²SCAN perturbation theory, at 0 K", "program": "dft", "known_error": "In our tests against measurements, in r²SCAN, electronic permittivities of main-group and closed-shell compounds were typically 4% too high (65 crystals), and static ones from 20 to 40 were 16% off (20, mostly measured at room temperature)."}, "notes": ["The indices and the reflectance, at normal incidence, hold well below the gap and above the vibrations, and the polarisability is by Clausius and Mossotti's relation. A single permittivity is a mean over directions, and the single index and the reflectance follow from the mean electronic permittivity. The principal indices are listed lowest first, and the birefringence is their spread.", "Tensors have x along a and y in the plane of a and b, and a Born tensor is that of the atom at its site's listed position, with a row for each direction of the field. An element's sites are numbered in the structure's order.", "The listed frequencies are harmonic, at Γ and transverse, with each degenerate set given once. Stability away from Γ wasn't calculated.", "The static permittivity is for a cell that keeps its shape, so it leaves out any part from a piezoelectric strain.", "The remaining notes are on the crystal's structure and ground state.", "The gap in r²SCAN is typically 20 to 30% too narrow, by our tests."], "values": {"static_permittivity": 21.4, "electronic_permittivity": 4.04, "ionic_permittivity": 17.4, "refractive_index": 2.01, "principal_refractive_indices": [1.994, 2.014, 2.022], "birefringence": 0.027, "reflectance_below_the_gap": 0.113, "electronic_polarisability_Å3_per_formula_unit": 12.9, "static_permittivity_tensor": [[21.4, 0, 0], [0, 22.8, 0], [0, 0, 20.0]], "electronic_permittivity_tensor": [[3.98, 0, 0], [0, 4.09, 0], [0, 0, 4.05]], "born_charges_e": [{"site": "Ba", "mean": 2.72, "tensor": [[2.69, -0.08, 0.02], [-0.13, 2.88, 0.1], [-0.01, 0.12, 2.58]]}, {"site": "La", "mean": 4.17, "tensor": [[3.85, -0.04, 0.13], [0.11, 4.33, 0.1], [0.23, 0.17, 4.33]]}, {"site": "Ga", "mean": 2.76, "tensor": [[2.98, 0.1, -0.03], [0.09, 2.51, 0.15], [-0.03, 0.12, 2.81]]}, {"site": "O1", "mean": -2.4, "tensor": [[-1.94, -0.02, 0.08], [0.01, -2.4, 0.34], [0.01, 0.31, -2.84]]}, {"site": "O2", "mean": -2.39, "tensor": [[-2.18, -0.06, 0.52], [-0.16, -2.6, -0.07], [0.51, -0.06, -2.39]]}, {"site": "O3", "mean": -2.45, "tensor": [[-2.67, 0.4, 0.5], [0.38, -2.43, -0.37], [0.55, -0.32, -2.26]]}, {"site": "O4", "mean": -2.42, "tensor": [[-2.73, 0.1, -0.43], [-0.07, -2.28, 0.16], [-0.39, 0.14, -2.23]]}], "infrared_active_frequencies_cm-1": [68, 69, 73, 79, 82, 88, 97, 98, 99, 111, 113, 119, 125, 131, 144, 144, 147, 155, 157, 162, 171, 173, 185, 185, 193, 197, 200, 212, 212, 216, 227, 229, 246, 253, 270, 281, 292, 293, 297, 314, 317, 332, 360, 372, 390, 392, 409, 414, 554, 560, 561, 593, 602, 610, 622, 624, 663, 686, 691, 699], "permittivity_that_each_adds": [0.48, 0.16, 0.0, 0.53, 0.48, 0.1, 0.01, 2.06, 0.08, 0.06, 1.42, 0.15, 0.12, 0.23, 0.06, 1.01, 0.0, 0.05, 2.1, 0.07, 0.01, 1.01, 0.74, 0.98, 0.34, 0.08, 0.91, 0.03, 0.22, 0.08, 0.01, 0.02, 0.02, 0.02, 0.49, 0.03, 0.71, 0.6, 0.33, 0.12, 0.38, 0.1, 0.0, 0.01, 0.01, 0.03, 0.02, 0.15, 0.03, 0.18, 0.13, 0.02, 0.1, 0.03, 0.14, 0.08, 0.0, 0.0, 0.0, 0.0], "other_optical_frequencies_cm-1": [56, 75, 84, 99, 109, 112, 125, 145, 172, 183, 193, 232, 242, 271, 311, 327, 361, 552, 573, 617, 686], "highest_polar_longitudinal_frequency_cm-1": 703}, "structure": {"cell": {"a": 5.913, "b": 7.264, "c": 10.011}, "sites": [["Ba", "4a", 0.0096, 0.0812, 0.4206], ["La", "4a", 0.0146, 0.2469, 0.7997], ["Ga", "4a", 0.0143, 0.5317, 0.4158], ["O", "4a", 0.0016, 0.4007, 0.5746], ["O", "4a", 0.1474, 0.7516, 0.4633], ["O", "4a", 0.2416, 0.4421, 0.3044], ["O", "4a", 0.2456, 0.9879, 0.1808]], "relaxed_in": "r²SCAN", "starting_structure": "a measured one from the Crystallography Open Database"}, "ground_state": {"method": "r²SCAN", "program": "dft", "energy_above_hull_meV_per_atom": 0, "magnetic_order": "none"}, "notes_on_the_results": {"notes": ["Of the 17.4 that the ions add to the mean permittivity, 2.10 comes from the vibration at 157 cm⁻¹ (kinetic energy 39% Ga, 34% O and 21% Ba), 2.06 from that at 98 cm⁻¹ (60% Ba, 20% O and 11% La) and 1.42 from that at 113 cm⁻¹ (65% Ba, 13% O and 13% La). The lowest vibration that adds 0.1 or more is at 68 cm⁻¹ (79% Ba and 11% O), and adds 0.48. The polar vibrations' mean frequency, weighted by what each adds and taken over inverse squares, is 133 cm⁻¹.", "The lowest optical vibration's kinetic energy is 74% Ba and 18% O, and the highest one's 97% O."]}, "run_times": {"this_property": ["r²SCAN DFPT Γ-point phonons, permittivity and Born charges with their ground state (28 atoms, 24 k-points, further k-points of its own for the field's response): 3.9 min on 16 vCPUs (Intel Xeon)."]}}